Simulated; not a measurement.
{"formula": "Ba2CaReO6", "space_group": "P-1", "property": "orbital make-up of the electronic states", "method": {"name": "r²SCAN, with Löwdin's projections of the states", "program": "our DFT code", "known_error": "In our tests on 61 crystals, our DFT code and VASP agreed within 0.05 eV on a centre and 1 point on a share nine times in ten, but another choice of orbitals often changes a share by 10 to 60% of itself, and typically moves a centre by 0.1 eV, or by 0.3 for an early metal's d and 0.7 for a metal's p."}, "notes": ["Our DFT code projects the states on free atoms' orbitals, made orthogonal by Löwdin's method, and our own script averages over energy, so counts and shares are approximate.", "A shell's centre is the mean energy of the middle 80% of its filled states, over all its element's atoms, and its marks are the means around their 10% and 90% points. Its count includes its share of the bonds, so a formally empty shell has one too.", "What a shell has below the lowest energy that is counted, as in the 2s bands of N, O and F, is left out, so its count can be short.", "Energies are from the valence-band top, and states are counted down to −12 eV, or −17 for Ba 5p. A shell may have gaps between its marks, so its centre is a mean and needn't be a level. Weight in a distant band can pull a mark far out, and the centre too.", "The shares of the highest filled and the lowest empty state are means over any states that are degenerate with them. Those within 0.3 eV can differ, since a flatter band nearby can outweigh that state.", "The rest of the states lies in shells that aren't named, such as most elements' outer s, or in no orbital, as between the atoms. Most metals' empty p shells aren't projected on, so their neighbours' counts and shares take in part of that weight.", "The empty d shells of Ba and Ca are projected on for the shares, and not for the counts.", "The d shells of Ba and Ca are wide enough to take in part of the neighbours' states, so their weight in the filled states can be too high.", "These states are calculated without spin–orbit coupling, which would split Ba 5p and Re 5d, and could mix or swap the make-up of the band edges.", "The remaining notes are on the crystal's structure and ground state.", "The crystal's structure is within 0.1 Å of space group R-3.", "The ground state's two gaps alone don't show whether spin–orbit coupling has inverted the bands.", "The magnetic orders were compared without spin–orbit coupling, which is strong on Re, and can change which is lowest.", "r²SCAN can choose the wrong magnetic order, or give one to a crystal that really has none."], "caution": "The crystal's structure or ground state is in some doubt; see the notes after the results.", "values": {"filled_shells": {"Ba 5p": {"electrons_per_atom": 5.9, "centre_eV": -13.21, "lower_mark_eV": -13.4, "upper_mark_eV": -12.6}, "Re 5d": {"electrons_per_atom": 4.0, "centre_eV": -6.33, "lower_mark_eV": -7.1, "upper_mark_eV": -1.6}, "O 2p": {"electrons_per_atom": 5.1, "centre_eV": -4.39, "lower_mark_eV": -6.8, "upper_mark_eV": -2.9}}, "shares_within_0.3_eV_of_the_valence_band_top_percent": {"Re 5d": 55, "O 2p": 30, "Ba 5d": 7, "Ca 3d": 5, "the rest": 3}, "shares_within_0.3_eV_of_the_conduction_band_bottom_percent": {"Re 5d": 56, "O 2p": 32, "Ba 5d": 5, "Ca 3d": 4, "the rest": 3}, "shares_of_the_highest_filled_state_percent": {"Re 5d": 54, "O 2p": 35, "Ba 5d": 7, "Ca 3d": 1, "the rest": 3}, "shares_of_the_lowest_empty_state_percent": {"Re 5d": 58, "O 2p": 26, "Ba 5d": 7, "Ca 3d": 6, "the rest": 4}}, "structure": {"cell": {"a": 5.902, "b": 5.903, "c": 5.905, "alpha": 60.42, "beta": 60.38, "gamma": 60.36}, "sites": [["Ba", "2i", 0.2501, 0.2501, 0.2503], ["Ca", "1a", 0, 0, 0], ["Re", "1h", 0.5, 0.5, 0.5], ["O", "2i", 0.2517, 0.2912, 0.7331], ["O", "2i", 0.2704, 0.7508, 0.7061], ["O", "2i", 0.2903, 0.7276, 0.2528]], "relaxed_in": "r²SCAN", "starting_structure": "a measured one from the Crystallography Open Database"}, "ground_state": {"method": "r²SCAN", "program": "our DFT code", "energy_above_hull_meV_per_atom": 0, "magnetic_order": "antiferromagnetic", "kind_of_order_is_decided_in_this_method": false}, "notes_on_the_results": {"notes": ["The highest energy at which Ba 5p holds most of the states is −12.98 eV, and the next band begins 5.50 eV above that.", "The remaining notes are on the crystal's structure and ground state.", "The crystal's relaxation began in space group I4/m with 10 atoms in the primitive cell, and didn't keep that symmetry.", "Without a U, the gap in r²SCAN of a compound with moments on an open d shell can be several times too narrow."]}, "run_times": {"this_property": ["Our DFT code, r²SCAN single point with density of states, 2 runs (20 atoms, 108 k-points, 792-point k-mesh for the density of states, spin-polarised): 2.6 to 3.5 min each on 16 vCPUs (AMD EPYC).", "Of these, the runs added for the analysis of the shells (methods run: r²SCAN) used 57 vCPU-minutes.", "Of these, the runs added for the analysis of the band edges (methods run: r²SCAN) used 42 vCPU-minutes.", "A calculation may also rest on runs that weren't added for it."]}}